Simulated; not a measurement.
{"compound": "Ag(C8H23Si3)(C11H20N2)", "formula": "C19H43AgN2Si3", "g_per_mol": 491.7, "ligands_with_charges_guessed_from_their_bond_lengths": {"C8H23Si3": "CC[Si-]([Si](C)(C)C)[Si](C)(C)C, bound by 1 Si", "C11H20N2": "CC(C)(C)n1[c-][n+](C(C)(C)C)cc1, bound by 1 C"}, "crystal": "The start is a measured structure (at 173 K, Sgro et al., 2015, doi:10.1039/c4dt03770g; COD 7033789). As it's used here, it's in P-1 and is made of molecules, with 2 C19H43AgN2Si3 in a primitive cell.", "method": "Plane-wave PAW DFT in VASP 6.6.1, at 520 eV, without spin–orbit coupling. rev-vdW-DF2 relaxed the crystal, with its cell and in its starting symmetry unless a mode at Γ proved clearly unstable, and the free molecule. r²SCAN-D4, r²SCAN+rVV10 and, in all but the dearest crystals, PBE0-D4 are single points on those structures. The compound is taken to stay this crystal and to evaporate whole: melting, other crystal forms, the loss of a ligand and decomposition weren't calculated, so a value doesn't show that it can be sublimed. Each molecule is in a cube that keeps it over 9 Å from its images, with a dipole correction. The crystal's k-mesh is 2×2×2 for its energies, in a primitive cell of 10.6×11.9×11.7 Å, and repeats over at least 10.5 Å for its relaxation. PBE0's exact exchange is cut off at 7 Å in both phases. No larger or smaller molecule was tried in the vapour. Every method shares rev-vdW-DF2's harmonic vibrations. The crystal has no thermal expansion or disorder, which overstates the entropy of sublimation and the pressure. The gas is ideal, with one conformer and any mirror image. Above its melting point the real pressure is the liquid's, which is lower. The vibrations come from finite differences, of 0.007 Å in the gas and 0.015 Å in the crystal, in a cell of 136 atoms at one k-point, with Phonopy and no dipole–dipole correction. Imaginary modes count as real, and none as under 8 cm⁻¹. By our own approximation, each group that can turn has a weak further spring, so that its entropy tends to a free rotor's and doesn't grow without limit.", "known_errors": ["In a check against measurements, rev-vdW-DF2 met our marks for enthalpies and temperatures, but missed our mark for changes between like compounds. They're mostly halides, carbonyls, cyclopentadienyls and β-diketonates, with no amide or alkoxide. Some vibrations, single points and gases' shapes were redone after its first scores.", "On 69 measured crystals the enthalpy's mean error was 13% in rev-vdW-DF2, 13% in r²SCAN-D4, 19% in r²SCAN+rVV10 and 11% in PBE0-D4, with biases of +8%, +3%, +17% and +3%. Part of that is the measurements', as two of one compound differ by 13% on average, in the 39 that have several. In rev-vdW-DF2 the change between 92 like pairs was off by 14 kJ/mol (81% of its mean size), with the right sign in 40 of the 53 changes of 10 kJ/mol or more.", "On 29, the kelvins at which a measured pressure is reached were off by 8%, 12%, 8% and 12%, in that order of methods, and the pressures by a mean 1.0, 1.6, 1.0 and 1.7 powers of ten. For the 16 metal-organics, hypothetical packings included, log10 of the calculated pressure over the measured one averaged +1.2, +1.9, +0.1 and +2.4, and 9 M(acac)3's entropies of sublimation were 12 to 20% too high, which r²SCAN+rVV10's high enthalpies offset.", "Hypothetical packings were off by 24% in 25 enthalpies and 15% in 6 temperatures, in rev-vdW-DF2. The worst temperature, ZrBr4's, was off by -44%.", "A second DFT program, our DFT code, repeated 44 early crystals' static energies on the same structures. It differed by a mean 1.5% in r²SCAN+rVV10, but was always lower in rev-vdW-DF2: by 4 to 7% for compounds with carbon, and by up to 18% for halides.", "In small crystals, 680 eV (six tested) or finer grids (five) moved the static energies by 0.6% at most. Another 3 Å on the least vacuum and the mesh's least repeat (eleven) moved them by up to 0.3%, or 2% in SbI3. A larger cell for the vibrations moved six crystals' entropies by up to 1.6%, and their lowest optical modes by up to 7%, but in 39 whose first cell had forces of over 0.04 eV/Å it moved the entropy by up to 6%, and in 17 of those a low mode by 10 to 58%. ", "For a random 30 early molecules of over 35 atoms, a longer search of the gas's shapes, from another seed, gained at most 0.6 kJ/mol (0.3% of the static energy). "], "spin": {"net_unpaired_electrons": "0", "about": "No other spin of the crystal's own molecule was calculated."}, "sublimation": [{"change": "Ag(C8H23Si3)(C11H20N2), crystal → Ag(C8H23Si3)(C11H20N2), gas", "static_energy_kJ_per_mol": {"rev-vdW-DF2": 157.2, "r²SCAN-D4": 139.4, "r²SCAN+rVV10": 157.1, "PBE0-D4": 137.2, "range": "20.0 kJ/mol, 14% of their mean size"}, "enthalpy_at_298_K_kJ_per_mol": {"rev-vdW-DF2": 153.7, "r²SCAN-D4": 135.8, "r²SCAN+rVV10": 153.6, "PBE0-D4": 133.7, "range": "20.0 kJ/mol, 14% of their mean size"}, "entropy_at_298_K_and_1_bar_J_per_mol_K": 278, "zero_point_change_kJ_per_mol": -3.4}], "vapour_pressure_over_the_crystal": {"°C": [25, 150, 200, 250], "log10_Pa": {"r²SCAN-D4": [-4.3, 2.7, 4.4, 5.8], "PBE0-D4": [-3.9, 3.0, 4.7, 6.1]}, "K_at_which_it_is_133_Pa_(1_Torr)": {"rev-vdW-DF2": 463, "r²SCAN-D4": 409, "r²SCAN+rVV10": 463, "PBE0-D4": 402, "range": "61 K, 14% of their mean size"}}, "parts_of_the_first_static_energy_kJ_per_mol": {"parting_the_rigid_molecules_in_rev-vdW-DF2": 163.1, "their_relaxing_in_the_gas_in_rev-vdW-DF2": -5.9, "the_D4_term_of_r²SCAN-D4": 93.4, "the_D4_term_of_PBE0-D4": 148.3}, "in_rev-vdW-DF2": {"mean_bonds_Å": {"measured": {"Ag–C": 2.165, "Ag–Si": 2.401}, "relaxed_crystal": {"Ag–C": 2.154, "Ag–Si": 2.408}, "gas": {"Ag–C": 2.157, "Ag–Si": 2.402}}, "crystal": {"density_g_per_cm3": 1.257, "short_contacts_between_molecules_Å": {"H···H": 2.03, "C···H": 2.67, "Si···H": 3.28, "Ag···C": 3.75}, "lowest_optical_modes_at_Γ_cm-1": "14 26 34 37 40 40 43 46 49 50 53 55", "space_group": "P-1", "hall_symbol": "-P 1", "cell_Å_and_degrees": [10.564, 11.729, 11.861, 72.708, 70.347, 74.544], "fractional_sites": "Ag 0.3892 0.2748 0.1119; Si 0.9948 0.2867 0.2886; Si 0.2493 0.1992 0.4698; Si 0.2038 0.3233 0.2858; N 0.6583 0.1381 0.9454; N 0.5530 0.2875 0.8325; C 0.7301 0.1368 0.8241; C 0.6635 0.2306 0.7530; C 0.5479 0.2312 0.9523; C 0.7340 0.1243 0.1244; C 0.5789 0.9871 0.1364; C 0.8226 0.9563 0.0109; C 0.4444 0.4984 0.8507; C 0.3107 0.3580 0.8329; C 0.4960 0.4381 0.6528; C 0.1407 0.5831 0.1814; C 0.6982 0.0516 0.0547; C 0.4507 0.3955 0.7927; C 0.9918 0.1180 0.3385; C 0.9582 0.3425 0.1332; C 0.8474 0.3614 0.4040; C 0.3205 0.0354 0.4572; C 0.3841 0.2554 0.5010; C 0.0969 0.1998 0.6119; C 0.1627 0.4910 0.2991; H 0.8224 0.0722 0.7967; H 0.6881 0.2601 0.6538; H 0.8178 0.1724 0.0642; H 0.7665 0.0623 0.2040; H 0.6445 0.1918 0.1581; H 0.6067 0.9254 0.2183; H 0.5558 0.9333 0.0864; H 0.4860 0.0526 0.1679; H 0.8499 0.8926 0.0921; H 0.9124 0.9974 0.9529; H 0.7997 0.9032 0.9598; H 0.4066 0.4729 0.9518; H 0.3735 0.5793 0.8174; H 0.5456 0.5231 0.8254; H 0.3152 0.2851 0.7899; H 0.2349 0.4367 0.8046; H 0.2760 0.3262 0.9338; H 0.5967 0.4651 0.6199; H 0.4213 0.5180 0.6251; H 0.4990 0.3682 0.6068; H 0.2310 0.5716 0.1020; H 0.1213 0.6779 0.1900; H 0.0530 0.5714 0.1580; H 0.9831 0.0842 0.4374; H 0.0875 0.0670 0.2887; H 0.9052 0.0969 0.3213; H 0.8563 0.3292 0.1393; H 0.9622 0.4397 0.0944; H 0.0346 0.2924 0.0666; H 0.8330 0.4615 0.3767; H 0.8674 0.3335 0.4948; H 0.7505 0.3348 0.4145; H 0.4207 0.0285 0.3878; H 0.2527 0.9976 0.4304; H 0.3352 0.9771 0.5458; H 0.4181 0.1935 0.5802; H 0.3430 0.3461 0.5214; H 0.4753 0.2626 0.4207; H 0.1270 0.1455 0.6957; H 0.0158 0.1611 0.6056; H 0.0520 0.2929 0.6247; H 0.0711 0.5034 0.3778; H 0.2471 0.5088 0.3229"}, "gas": {"Ag(C8H23Si3)(C11H20N2)": {"search": "The learned potential OrbMol-v2 relaxed 40 shaken starts, with any groups turned, and no other isomer tried. DFT relaxed the shape that it has in the crystal's start, and the potential's lowest. They ended within 0.3 kJ/mol.", "ligand_atoms_at_bonding_distance": "Ag has 1 C and 1 Si", "dipole_D": 9.31, "symmetry_within_0.3_Å": {"symmetry_number": 1, "is_chiral": true}, "lowest_modes_cm-1": "9 17 25 34 41 45 52 56 59 61 68 76", "structure_Å": "Ag 0.141 -0.448 0.066; Si -2.491 2.025 -1.306; Si 0.978 2.142 -2.779; Si -0.646 0.687 -1.900; N 1.734 -0.899 2.780; N 0.255 -2.454 2.534; C 1.817 -1.710 3.901; C 0.885 -2.690 3.746; C 0.769 -1.347 1.923; C 3.362 0.100 1.222; C 1.663 1.541 2.425; C 3.562 0.505 3.682; C -0.395 -3.833 0.597; C -2.101 -2.411 1.806; C -1.156 -4.455 2.898; C -2.290 -1.462 -2.993; C 2.579 0.314 2.524; C -0.851 -3.287 1.956; C -1.930 3.589 -0.389; C -3.677 1.113 -0.136; C -3.499 2.565 -2.821; C 1.845 3.125 -1.407; C 2.313 1.137 -3.679; C 0.284 3.394 -4.026; C -1.214 -0.436 -3.369; H 2.511 -1.546 4.713; H 0.640 -3.514 4.402; H 3.997 -0.797 1.294; H 4.005 0.972 1.030; H 2.679 -0.023 0.367; H 2.270 2.444 2.258; H 1.086 1.671 3.355; H 0.957 1.441 1.585; H 4.173 1.394 3.472; H 4.244 -0.352 3.788; H 3.044 0.676 4.638; H -0.187 -3.013 -0.108; H -1.187 -4.465 0.168; H 0.518 -4.440 0.708; H -2.405 -1.995 2.780; H -2.931 -3.016 1.409; H -1.920 -1.578 1.110; H -0.285 -5.114 3.032; H -1.962 -5.055 2.454; H -1.503 -4.108 3.883; H -1.945 -2.112 -2.172; H -2.563 -2.109 -3.844; H -3.212 -0.968 -2.646; H -1.341 4.253 -1.041; H -1.305 3.335 0.483; H -2.801 4.160 -0.025; H -4.548 1.743 0.114; H -4.052 0.178 -0.583; H -3.166 0.850 0.804; H -3.884 1.692 -3.374; H -2.887 3.157 -3.520; H -4.365 3.180 -2.521; H 2.378 2.448 -0.720; H 1.130 3.712 -0.809; H 2.583 3.824 -1.835; H 3.105 1.795 -4.074; H 1.887 0.576 -4.527; H 2.782 0.408 -2.999; H 1.093 4.000 -4.468; H -0.431 4.083 -3.549; H -0.244 2.885 -4.850; H -1.580 0.207 -4.190; H -0.323 -0.958 -3.761"}}}, "doubts": ["Some of these results are doubtful; see the notes after them."], "notes_on_the_results": {"doubts": ["Free Ag(C8H23Si3)(C11H20N2) has 1 mode under 15 cm⁻¹ in size. Unless it's only a group's turning, such a mode swings too far in the harmonic model, and each may overstate the pressure two to four times."]}, "run_times": ["r²SCAN single point on a molecule, to choose its spin, in VASP (68 atoms): 56 s on 32 vCPUs (AMD EPYC).", "rev-vdW-DF2 relaxation of a crystal and its cell in VASP (136 atoms): 672 s on 16 vCPUs (AMD EPYC).", "rev-vdW-DF2 force constants of a crystal by finite differences in VASP, 3 runs (136 atoms): 4,757 to 6,192 s each on 16 vCPUs (AMD EPYC, Intel Xeon).", "phonons and free energies from the force constants, in Phonopy (136 atoms): 6 s on 4 vCPUs (Intel Xeon).", "single points on a crystal, up to r²SCAN+rVV10, in VASP (136 atoms): 881 s on 16 vCPUs (AMD EPYC).", "single points on a crystal, up to PBE0, in VASP (136 atoms): 6,287 s on 32 vCPUs (AMD EPYC).", "rev-vdW-DF2 single point on a molecule in its crystal's shape, in VASP (68 atoms): 145 s on 32 vCPUs (AMD EPYC).", "a search of a molecule's shapes, with the learned potential OrbMol-v2 (68 atoms): 188 s on 8 vCPUs (Intel Xeon).", "rev-vdW-DF2 relaxation of a molecule in VASP, 2 runs (68 atoms): 1,117 to 1,415 s each on 32 vCPUs (AMD EPYC).", "rev-vdW-DF2 force constants of a molecule by finite differences in VASP, 15 runs (68 atoms): 1,613 to 2,576 s each on 32 vCPUs (AMD EPYC, Intel Xeon).", "single points on a molecule, up to r²SCAN+rVV10, in VASP (68 atoms): 488 s on 32 vCPUs (Intel Xeon).", "single points on a molecule, up to PBE0, in VASP (68 atoms): 288 s on 32 vCPUs (Intel Xeon)."]}